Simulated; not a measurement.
{"property": "capture of carriers at a defect's level", "host": "germanium", "formula": "Ge", "space_group": "Fd-3m", "defect": "Cr on a site of Ge", "symbol": "Cr_Ge", "level": "(0/-1)", "series": ["Capture at the levels of Cr_Ge in germanium", "Capture at the (0/-1) level of Cr_Ge in germanium, alone and with a neighbouring defect", "Capture at the (0/-1) level of defects on a site of Ge in germanium", "Capture at the (0/-1) level of Cr on a group-IV site, in several hosts"], "method": "Every value is calculated by DFT, and not measured, in our plane-wave PAW DFT code. Each is under its method's name: the screened hybrid HSE06; DD-r²SCAN, which is r²SCAN with a share of 1/ε∞ = 0.065 of unscreened exact exchange; the middle-range hybrid HISS; or plain r²SCAN, whose gap is too narrow. The cell has 216 sites, on the measured lattice (at 298 K, doi:10.1107/S0021889875010965), with a shifted 2×2×2 k-mesh and smooth cutoffs centred on 390 eV (HSE06 and HISS) and 480 eV (DD-r²SCAN and r²SCAN). The defect's runs and the band edges take large frozen cores for Ge. Each charge's start came from a search of many sites, shapes and spins in r²SCAN and HSE06. HSE06 relaxed those starts. To find two states that a downhill path joins, one charge's structure is then given the other charge and relaxed. Each method relaxed both states at those spins, and followed each along the line through the minima, with closed shells kept unpolarised. Lower electronic states were searched for at both minima's structures, and not at the other points. The points take a looser SCF tolerance than the default, which moved a test's energy by under 0.2 meV. Where the carrier leaves its orbital on the defect, the difference of the two curves is extended as a straight line. Levels have Kumagai and Oba's correction (Phys. Rev. B 89, 195205), and count from that method's own band edges. Cross-sections follow Alkauskas, Yan and Van de Walle (Phys. Rev. B 90, 075202), on each method's anharmonic curves. All take HSE06's electron–phonon coupling with the bands within 26 meV of the edge, uncorrected for the cell's charge, and a point charge's Sommerfeld factor at HSE06's harmonic mean mass. That analysis is by our own code. There is no spin–orbit coupling, dispersion term, vibrational entropy or narrowing of the gap by vibrations.", "lab_check": {"result": "This kind missed most of the marks that were set before it was compared with measurements. Only its levels passed. The figures are HSE06's, mostly for Si, Ge and GaN, and no gate oxide or silicon nitride was checked.", "levels": "Passed in HSE06 and DD-r²SCAN, and missed in the other two. 55 of 57 were found, and missed by 0.13 eV on average (10% of the gap), and by up to 0.67. DD-r²SCAN's missed by 0.13, HISS's by 0.18 and r²SCAN's by 0.28. Differences within a host missed by 0.14 eV, which is 90% of their mean size, though those over 0.2 eV had the right sign in 93% of pairs. The only three in oxides (Ga₂O₃ and ZnO) were all about 0.4 eV too shallow (34 to 71% of their depth). HSE06's gaps of GaN and AlN are 8% too narrow, and the other hybrids' 5 to 16% too wide. Oxides' gaps may be further off.", "relaxation_energies": "Missed. 20 were too large by 0.17 eV on average (53% of the measured mean), as an offset and not a factor, and the other hybrids' were larger still. In GaN about 0.07 eV of that comes from how the measured ones are defined. Changes within a host were good to 28%, and those over 0.1 eV had the right sign in 96% of pairs. Ten phonon energies were 37% too low, largely as they leave out the ions beyond the cell.", "light": "Missed. All 16 energies were too low, by 0.45 eV on average (17%; DD-r²SCAN's missed by 12% and HISS's by 11%) and by up to 1.3 in ZnO, though changes over 0.2 eV within a host all had the right sign. Ten widths in GaN were within 11% on average, but their order was unreliable.", "cross_sections": "Missed badly. 30 of 44 got a value. The 16 that release under three times their relaxation energy were off by a median factor of 10, and by up to 10⁵. The other 14 were off by a median factor of about 6,000, and by up to 10¹⁰ or more, nearly all too low, as were all 7 at attractive centres.", "barriers": "Missed. The cross-sections' own had a value for only 11, which missed by 0.02 eV on average, or as much as their size. Of the 16 classical barriers on the curves, 8 were under 0.1 eV, and the rest were 0.12 to 2.3 eV. So a high barrier or a small cross-section here doesn't show that the real capture is slow."}, "known_error": "A random sample, of 69 levels of 25 defects, was repeated in HSE06 in a cell about twice as large, at one k-point. In gaps over 2 eV the levels moved by 0.3% of the gap on average, the relaxation energies by 1.5% of their mean and the barriers by 5% of theirs. In narrower gaps those were 1.3%, 7% and 27%, the last mostly in a few cases. Cross-sections typically moved under twofold, but at worst by over 10⁵ (in Ge). By the later, fuller set of those repeats, about one in nine distances between the minima, and one in seven Huang–Rhys factors, moved by 10% or more. Searching 26 crossings in all coordinates changed their barriers by about 20% of their mean, and lowered 5 by over 0.1 eV. In a small cell, VASP's HSE06 repeated 172 sums of the two relaxation energies to 0.3% of their mean in the wider gaps, and to 0.5% in the narrower. In one more it ended in another electronic state, and was 55% higher. A barrier that rests on an extended curve is rough. Searching 47 defects again, with three times the random moves, found a state that was over 0.1 eV lower at 5 of their 154 stable charges (3%), all in oxides.", "definitions": "Q is the mass-weighted distance along the straight line from the higher charge's minimum (x = 0) to the lower's (x = 1). A charge's relaxation energy is its energy at the other's structure above its own minimum. Its phonon energy is from the cell's curvature along Q about that minimum, and its Huang–Rhys factor counts the phonons in its relaxation. A barrier on the curves is the least classical energy at which the two states meet, with the carrier at its band's edge. Tunnelling or a crossing off the line can make a real activation energy far lower, and a repulsive centre's field adds to it. Marcus's is (released − λ)²/4λ, for the mean relaxation energy λ, where the two are within twofold. A capture is inverted if it releases more than the final charge's relaxation energy. Light's energies are vertical ones, between the level and that band's edge. They're given where they lie in the gap and both charges keep the carrier on the defect, and don't show that it glows. A width is at half height, for a Gaussian. It takes one vibration along the line for all those in the cell, and so is narrower than they would give wherever soft and stiff ones both take part. A cross-section is for direct capture by many phonons alone, into one final structure, and is the coefficient over √(3kT/m), with the density-of-states mass. It leaves out capture through excited or hydrogen-like states, other vibrations, Auger capture and light, so a real one can be far larger. The carrier is taken to be in its band, though many oxides trap holes by themselves. A host's atom between the sites, with an empty site beside it, has sometimes just swung aside by about 1 Å, with its bonds whole. A small v is a vacancy.", "notes_with_values_in_HSE06_unless_they_name_another_method": ["Some of these results are doubtful; see the notes after them."], "band_gap_eV": {"HSE06": 0.79, "DD-r²SCAN": 0.7, "HISS": 1.06, "r²SCAN": 0.45}, "level_above_valence_band_eV": {"HSE06": 0.36, "DD-r²SCAN": 0.39, "HISS": 0.45, "r²SCAN": 0.32}, "distance_between_the_minima_u½Å": {"HSE06": 3.6, "DD-r²SCAN": 3.17, "HISS": 3.15, "r²SCAN": 3.05}, "longest_move_of_an_atom_Å": {"HSE06": 0.18, "DD-r²SCAN": 0.15, "HISS": 0.15, "r²SCAN": 0.15}, "states": [{"charge": 0, "net_spin_μB": 2, "structure_in_HSE06": "One Cr lies on a 4-fold site of Ge, with 4 Ge at 2.47 Å.", "relaxation_energy_eV": {"HSE06": 0.14, "DD-r²SCAN": 0.12, "HISS": 0.14, "r²SCAN": 0.11}, "phonon_energy_meV": {"HSE06": 10, "DD-r²SCAN": 10, "HISS": 11, "r²SCAN": 10}, "Huang_Rhys_factor": {"HSE06": 14.0, "DD-r²SCAN": 12.0, "HISS": 13.0, "r²SCAN": 11.0}}, {"charge": -1, "net_spin_μB": 3, "structure_in_HSE06": "One Cr lies on a 4-fold site of Ge, with 4 Ge at 2.44 to 2.47 Å.", "relaxation_energy_eV": {"HSE06": 0.11, "DD-r²SCAN": 0.08, "HISS": 0.13, "r²SCAN": 0.0}, "phonon_energy_meV": {"HSE06": 9, "DD-r²SCAN": 10, "HISS": 11, "r²SCAN": 10}, "Huang_Rhys_factor": {"HSE06": 12.0, "DD-r²SCAN": 8.3, "HISS": 12.0, "r²SCAN": 0.17}}], "electron_capture": {"reaction": "Cr_Ge(0) + e⁻ → Cr_Ge(-1)", "centre": "neutral", "energy_released_eV": {"HSE06": 0.44, "DD-r²SCAN": 0.32, "HISS": 0.61, "r²SCAN": 0.13}, "barrier_rests_on_an_extended_curve_in": "HSE06, DD-r²SCAN, HISS and r²SCAN", "barrier_on_the_curves_eV": {"HSE06": 0.22, "DD-r²SCAN": 0.11, "HISS": 0.49, "r²SCAN": 0.0}, "Marcus's_barrier_eV": {"HSE06": 0.19, "DD-r²SCAN": 0.11, "HISS": 0.41}, "emitted_light_eV": {"HSE06": 0.32, "DD-r²SCAN": 0.23, "HISS": 0.48, "r²SCAN": 0.12}, "absorbed_light_that_frees_the_carrier_eV": {"HSE06": 0.58, "DD-r²SCAN": 0.44, "HISS": 0.75, "r²SCAN": 0.24}, "doubts_on_the_cross_section": "In HSE06 the capture releases over three times its relaxation energy, where one vibration gives far too little, and other routes usually take over.", "direct_multiphonon_cross_section_at_300_K_cm²": {"HSE06": 1.2e-18, "DD-r²SCAN": 3.7e-17, "HISS": 2.2e-22, "r²SCAN": 6.2e-16}, "its_range_among_the_hybrids_in_decades": 5.2, "in_HSE06": {"coupling_eV_per_u½Å": 0.0023, "coupling_taken_at": "Cr_Ge(-1)", "Sommerfeld_factor_at_300_K": 1.0, "coefficient_at_300_K_cm³_per_s": 2.9e-11, "cross_section_cm²": {"150 K": 7.7e-21, "450 K": 8.8e-18}, "its_activation_energy_near_300_K_eV": 0.15}}, "hole_capture": {"reaction": "Cr_Ge(-1) + h⁺ → Cr_Ge(0)", "centre": "attractive", "energy_released_eV": {"HSE06": 0.36, "DD-r²SCAN": 0.39, "HISS": 0.45, "r²SCAN": 0.32}, "barrier_rests_on_an_extended_curve_in": "HSE06, DD-r²SCAN, HISS and r²SCAN", "barrier_on_the_curves_eV": {"HSE06": 0.09, "DD-r²SCAN": 0.15, "HISS": 0.17, "r²SCAN": 0.11}, "Marcus's_barrier_eV": {"HSE06": 0.1, "DD-r²SCAN": 0.2, "HISS": 0.19}, "emitted_light_eV": {"HSE06": 0.22, "DD-r²SCAN": 0.27, "HISS": 0.31, "r²SCAN": 0.21}, "its_width_at_0_K_eV": {"HSE06": 0.08, "DD-r²SCAN": 0.08, "HISS": 0.09, "r²SCAN": 0.08}, "absorbed_light_that_frees_the_carrier_eV": {"HSE06": 0.47, "DD-r²SCAN": 0.47, "HISS": 0.58, "r²SCAN": 0.32}, "no_cross_section": "No usable electron–phonon coupling was obtained."}, "agreement_between_methods": {"the_level_lies": {"in the gap's lower half": "HSE06 and HISS", "in the gap's upper half": "DD-r²SCAN and r²SCAN"}, "the_lower_barrier_on_the_curves_is": {"the hole's": "HSE06 and HISS", "neither, within 0.05 eV or both too high": "DD-r²SCAN", "the electron's": "r²SCAN"}, "the_electron's_capture_is": {"inverted": "HSE06, DD-r²SCAN, HISS and r²SCAN"}, "the_hole's_capture_is": {"inverted": "HSE06, DD-r²SCAN, HISS and r²SCAN"}, "range_of_λ_among_the_hybrids_as_percent_of_its_mean": 27}, "atoms_in_HSE06": {"orbital_that_takes_the_carrier": "By Löwdin's projections at x = 0.5 and one k-point, which can make like atoms differ, it has 19% on Cr1 (mostly d), 17% on Ge2 (mostly p) and 17% on Ge4 (mostly p), and 12% on the half of the atoms that is furthest from the defect.", "bonds_and_near_distances_that_change_most_Å_from_0_to_-1": ["Ge4–Ge5 2.447 → 2.398", "Ge6–Ge2 2.447 → 2.398", "Ge4–Cr1 2.474 → 2.438", "Ge2–Cr1 2.474 → 2.438", "Ge7–Ge5 2.451 → 2.418", "Ge6–Ge8 2.451 → 2.418"], "columns": "atom | place at x = 0, in Å from the defect's middle | move to x = 1, in Å | moments at x = 0 and 1, in μB", "nearest_atoms": ["Cr1 | 0.00 0.00 0.00 | 0.00 -0.18 0.00 | 3.35 3.45", "Ge1 | -1.43 1.43 -1.43 | 0.07 -0.06 0.07 | -0.13 -0.07", "Ge2 | -1.43 -1.43 1.43 | -0.09 0.08 0.09 | -0.13 -0.01", "Ge3 | 1.43 1.43 1.43 | -0.07 -0.06 -0.07 | -0.13 -0.07", "Ge4 | 1.43 -1.43 -1.43 | 0.09 0.08 -0.09 | -0.13 -0.01", "Ge5 | 2.83 0.00 -2.83 | 0.08 0.00 -0.08 | -0.02 0.01", "Ge6 | -2.83 0.00 2.83 | -0.08 0.00 0.09 | -0.02 0.01", "Ge7 | 4.25 -1.42 -4.25 | 0.05 -0.01 -0.05 | -0.02 0.01", "Ge8 | -4.25 -1.42 4.25 | -0.05 -0.01 0.05 | -0.02 0.01"]}, "curves_in_HSE06": {"columns": "x | Q in u½Å | the cell's energy in eV above its own minimum, of Cr_Ge(0) | of Cr_Ge(-1). Brackets mark a point that the curve leaves out, as one charge's electrons are changing their state there or before it, and a dash one that wasn't obtained.", "points": ["-3.90 | -14.05 | 2.551 | –", "-2.83 | -10.19 | 1.385 | –", "-1.89 | -6.80 | 0.612 | –", "-0.97 | -3.49 | 0.155 | (0.262)", "0.00 | 0.00 | 0.000 | (0.113)", "0.25 | 0.90 | 0.009 | 0.073", "0.50 | 1.80 | 0.037 | 0.033", "0.75 | 2.70 | 0.081 | 0.008", "1.00 | 3.60 | 0.140 | 0.000", "2.02 | 7.29 | (0.498) | 0.153", "3.00 | 10.81 | (1.024) | 0.629", "3.91 | 14.08 | – | 1.427", "4.82 | 17.35 | – | 2.615"]}, "host_crystal": {"primitive_cell_Å": ["0.0000 2.8289 -2.8289", "-2.8285 -2.8288 0.0000", "0.0000 2.8289 2.8289"], "supercell_matrix": [[3, 6, 3], [3, 0, 3], [3, 0, -3]], "nearest_image_Å": 17, "means_over_directions_in_HSE06": {"optical_permittivity": 15.36, "static_permittivity": 15.4}, "masses_of_one_band_and_valley_in_HSE06": {"electron": {"density_of_states": 0.21, "harmonic_mean": 0.12}, "hole": {"density_of_states": 0.39, "harmonic_mean": 0.077}}}, "notes_on_the_results": {"notes_with_values_in_HSE06_unless_they_name_another_method": ["Cr_Ge(0) has opposed moments, and may be a broken-symmetry stand-in for its true spin state.", "In HSE06, DD-r²SCAN, HISS and r²SCAN the carrier changes its orbital on the defect between the minima. The curves keep to one orbital, so barriers beyond that change are less sure."]}, "run_times": ["HSE06 relaxation and search for lower electronic states in our DFT code, 3 runs (216 atoms): 45 to 87 s each on one H200.", "HSE06 in our DFT code: both charges' relaxations, the points of both curves, and the searches for lower electronic states (216 atoms): 532 s on one H200.", "HSE06 relaxation of the perfect supercell, and band edges in the primitive cell, in our DFT code (216 atoms): 19 s on one H200.", "HSE06 electron–phonon couplings with the band edges in our DFT code (216 atoms): 235 s on one H200.", "DD-r²SCAN in our DFT code: both charges' relaxations, the points of both curves, and the searches for lower electronic states (216 atoms): 918 s on one H200.", "DD-r²SCAN relaxation of the perfect supercell, and band edges in the primitive cell, in our DFT code (216 atoms): 20 s on one H200.", "HISS in our DFT code: both charges' relaxations, the points of both curves, and the searches for lower electronic states (216 atoms): 771 s on one H200.", "HISS relaxation of the perfect supercell, and band edges in the primitive cell, in our DFT code (216 atoms): 32 s on one H200.", "r²SCAN in our DFT code: both charges' relaxations, the points of both curves, and the searches for lower electronic states (216 atoms): 3,427 s on 32 vCPUs (AMD EPYC).", "r²SCAN relaxation of the perfect supercell, and band edges in the primitive cell, in our DFT code (216 atoms): 67 s on 32 vCPUs (AMD EPYC)."]}